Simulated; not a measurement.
{"formula": "C7H5N3O", "space_group": "P2_1/c", "property": "electric field gradients and quadrupole couplings", "method": {"name": "r²SCAN+rVV10", "program": "dft", "known_error": "In our tests on 74 crystals, 83 quadrupole couplings of various elements lay typically 10% from the measured ones, and within 25% four times in five, though small ones can be far off."}, "notes": ["The gradients are for atoms at rest. Vzz is the tensor's principal value of largest size. A coupling is the size of eQVzz/h, for the isotope's tabulated quadrupole moment Q (Stone, IAEA, INDC(NDS)-0833, 2021). A site's number counts its element's sites in the structure's order.", "Our tests had no ²H, and no ¹⁴N in a molecule. Where water or a CH₃, NH₃ or NH₄ group turns, a measured coupling is an average, and can be far smaller.", "The remaining notes are on the crystal's structure and ground state.", "The gap in r²SCAN+rVV10 is typically 20 to 30% too narrow, by our tests."], "caution": "Some of these results are doubtful; see the notes after them.", "structure": {"cell": {"a": 3.611, "b": 13.691, "c": 12.813, "beta": 90.46}, "sites": [["C", "4e", 0.0491, 0.1466, 0.3857], ["C", "4e", 0.0505, 0.6656, 0.5503], ["C", "4e", 0.1033, 0.2362, 0.0138], ["C", "4e", 0.1075, 0.7122, 0.1836], ["C", "4e", 0.1596, 0.6911, 0.6515], ["C", "4e", 0.3265, 0.6179, 0.7206], ["C", "4e", 0.3931, 0.5219, 0.6815], ["H", "4e", 0.0941, 0.0711, 0.3637], ["H", "4e", 0.0864, 0.5923, 0.5204], ["H", "4e", 0.1948, 0.2185, 0.0922], ["H", "4e", 0.1919, 0.6882, 0.2606], ["H", "4e", 0.3136, 0.1078, 0.5608], ["O", "4e", 0.4211, 0.0699, 0.6295], ["N", "4e", 0.153, 0.1715, 0.4827], ["N", "4e", 0.4569, 0.0551, 0.149], ["N", "4e", 0.4276, 0.6418, 0.8149]], "relaxed_in": "r²SCAN+rVV10", "starting_structure": "a measured one from the Crystallography Open Database"}, "values": {"sites": {"C1": {"Vzz_1e21_V_per_m2": 3.15, "asymmetry": 0.8}, "C2": {"Vzz_1e21_V_per_m2": 2.7, "asymmetry": 0.16}, "C3": {"Vzz_1e21_V_per_m2": 3.32, "asymmetry": 0.76}, "C4": {"Vzz_1e21_V_per_m2": 2.82, "asymmetry": 0.26}, "C5": {"Vzz_1e21_V_per_m2": 3.11, "asymmetry": 0.59}, "C6": {"Vzz_1e21_V_per_m2": 1.42, "asymmetry": 0.84}, "C7": {"Vzz_1e21_V_per_m2": -3.52, "asymmetry": 0.05}, "H1": {"Vzz_1e21_V_per_m2": 2.8, "asymmetry": 0.08, "isotope": "2H", "quadrupole_coupling_size_MHz": 0.193, "highest_NQR_line_MHz": 0.149}, "H2": {"Vzz_1e21_V_per_m2": 2.86, "asymmetry": 0.08, "isotope": "2H", "quadrupole_coupling_size_MHz": 0.198, "highest_NQR_line_MHz": 0.152}, "H3": {"Vzz_1e21_V_per_m2": 2.8, "asymmetry": 0.07, "isotope": "2H", "quadrupole_coupling_size_MHz": 0.193, "highest_NQR_line_MHz": 0.148}, "H4": {"Vzz_1e21_V_per_m2": 2.82, "asymmetry": 0.05, "isotope": "2H", "quadrupole_coupling_size_MHz": 0.195, "highest_NQR_line_MHz": 0.149}, "H5": {"Vzz_1e21_V_per_m2": 0.74, "asymmetry": 0.65, "isotope": "2H", "quadrupole_coupling_size_MHz": 0.051, "highest_NQR_line_MHz": 0.046}, "O": {"Vzz_1e21_V_per_m2": 19.4, "asymmetry": 0.16, "isotope": "17O", "quadrupole_coupling_size_MHz": 12.0, "highest_NQR_line_MHz": 3.58}, "N1": {"Vzz_1e21_V_per_m2": -6.91, "asymmetry": 0.12, "Vzz_axis": "towards a neighbouring H", "isotope": "14N", "quadrupole_coupling_size_MHz": 3.41, "highest_NQR_line_MHz": 2.67}, "N2": {"Vzz_1e21_V_per_m2": -8.48, "asymmetry": 0.04, "Vzz_axis": "towards a neighbouring C", "isotope": "14N", "quadrupole_coupling_size_MHz": 4.19, "highest_NQR_line_MHz": 3.19}, "N3": {"Vzz_1e21_V_per_m2": -12.3, "asymmetry": 0.09, "Vzz_axis": "at 42° to its shortest bond (to C)", "isotope": "14N", "quadrupole_coupling_size_MHz": 6.07, "highest_NQR_line_MHz": 4.69}}}, "ground_state": {"method": "r²SCAN+rVV10", "program": "dft", "energy_above_hull_meV_per_atom": 379, "magnetic_order": "none"}, "notes_on_the_results": {"notes": ["By Löwdin's projections, N1's p orbital along the axis of Vzz holds 1.50 electrons, and the two across it 1.20 each on average; N2's p orbital along the axis of Vzz holds 1.49 electrons, and the two across it 1.10 each on average; N3's p orbital along the axis of Vzz holds 1.54 electrons, and the two across it 1.01 each on average. These counts move charge from anions to cations, so they compare only between sites with like neighbours, and to about 0.03 electron. In our tests such counts followed large changes of a gradient, but not always those of about 10%.", "Where the asymmetry is near 1, Vzz's sign and axis say little.", "The remaining notes are on the crystal's structure and ground state.", "Its volume ends 6% smaller than in the measured structure from which it began. The calculation leaves out thermal and zero-point expansion."]}, "run_times": {"this_property": ["r²SCAN+rVV10 single point with electric field gradients (64 atoms, 64 k-points): 26 s on 16 vCPUs (Intel Xeon).", "r²SCAN+rVV10 single point (64 atoms, 64 k-points): 49 s on 16 vCPUs (Intel Xeon).", "Together these used 20 vCPU-minutes."]}}